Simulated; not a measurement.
{"formula": "Ca2Pd5Bi", "space_group": "I4mm", "property": "optical response and colour of a metal", "method": {"name": "r²SCAN", "program": "dft", "known_error": "In our tests on 21 metals, its reflectance near 633 nm missed the measured one by 4 percentage points in the median, but by 19 to 28 in copper, TiN and AuAl₂, and in an earlier test by 38 in VN."}, "notes": ["The spectrum is that of independent particles, without local fields or spin–orbit coupling. The free electrons' damping isn't calculated, but taken as 0.1 eV. The transitions between bands are smeared by 0.1 eV, and their lifetimes, which would smooth peaks and dips, are left out.", "A reflectance is a flat surface's at normal incidence, and the colour is that of its mirror reflection in daylight. They and ε are means over polarisations. The film is free-standing and has that mean ε, and the sunlight is AM1.5G. The sphere is far smaller than the wavelength, and a value for a range is a mean over photon energy.", "The lowest plasmon is taken as the first energy at which ε₁ rises through zero with an ε₂ under 2, or under 5 if that zero is sharp. The strongest peak of energy loss can lie far higher. Over 8 eV ε₁ often grazes zero, so the plasmon can be many eV wide, and another zero could have counted. Its energy hasn't been tested against measurement."], "structure": {"cell": {"a": 6.369, "c": 7.468}, "sites": [["Ca", "4b", 0, 0.5, 0], ["Pd", "2a", 0, 0, 0.0189], ["Pd", "8c", 0.2209, 0.2209, 0.7435], ["Bi", "2a", 0, 0, 0.4115]], "relaxed_in": "r²SCAN", "starting_structure": "a calculated one from the Alexandria database"}, "values": {"unscreened_plasma_energy_of_free_electrons_eV": 3.67, "least_unscreened_plasma_energy_over_polarisations_eV": 3.53, "polarisation_of_plasmon_and_onset": "along c", "lowest_plasmon_eV": 8.88, "interband_onset_eV": null, "reflectance_percent": {"450 nm": 49, "550 nm": 53, "633 nm": 51, "650 nm": 52}, "permittivity_at_633_nm": {"ε1": -1.1, "ε2": 16}, "interband_ε2": {"0.5 eV": 41, "0.75 eV": 46, "1 eV": 44, "1.25 eV": 32, "1.5 eV": 29, "2 eV": 16, "3 eV": 11, "5 eV": 6.0}, "plasmonic_quality_−ε1/ε2_at_633_nm": 0.07, "colour_CIELAB": {"L*": 78, "a*": -1, "b*": 3, "C*": 4}, "sunlight_absorbed_by_an_opaque_piece_percent": 42, "daylight_through_a_10_nm_film_percent": 29, "width_of_hyperbolic_range_eV": 0.0, "absorption_of_a_small_sphere_in_water_um2_per_um3": {"400 to 700 nm": 19, "700 to 1350 nm": 5.4}, "mean_interband_ε2_from_800_to_2500_nm": 39}, "ground_state": {"method": "r²SCAN", "program": "dft", "energy_above_hull_meV_per_atom": 64, "magnetic_order": "none"}, "notes_on_the_results": {"notes": ["The free electrons' plasma energy is 3.67 eV (3.5 across c and 3.9 along c). The plasmon is given for light polarised along c, where the crystal conducts best. That polarisation's ε₁ first rises through zero at 0.51 eV, but with an ε₂ of 60 that is too damped to count as a plasmon. The lowest zero that is sharp, or has little loss, is the plasmon at 8.88 eV.", "Up to 8 eV, the mean ε₂ of the transitions between bands has a local peak of 47 at 0.8 eV. For light polarised along c, the ε₂ of the transitions between bands is already over 1 at 0.3 eV, the lowest energy that is looked at, so no onset is given. A clear window, in which it stays under 1 just above the plasmon, is looked for only where the plasmon lies under 5 eV.", "At 633 nm, by axis, ε is 2.9 + 15i across c and −9.0 + 17i along c. Depending on the polarisation, it reflects 45% across c and 63% along c, a contrast of 18 points.", "The absorption of a small sphere of it in water has no strong, clear peak between 0.5 and 5 eV, but rises to 77 μm² per μm³ by 5 eV. The sphere's plasmon needs ε₁ near −3.5 and a small ε₂.", "From 1.82 eV to 2.51 eV, ε₁ is negative for one polarisation and positive for another, and that is the widest of several such stretches. But to count as hyperbolic it has to be larger in size than ε₂ in both, and no such range is 0.05 eV wide. Within that stretch it comes nearest at 1.96 eV, where ε is 2.9 + 15i across c and −9.0 + 17i along c."]}, "run_times": {"this_property": ["r²SCAN single point with independent-particle optics (8 atoms, 384 k-points, 192-point k-mesh for the optics, 144 bands, k·p interpolation between the k-points): 63 s on 4 vCPUs (AMD EPYC)."]}}